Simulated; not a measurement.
{"series": "A free film of tetragonal (P4₂/nmc) HfO2 with (101) faces, 6 layers of cations thick, at its crystal's own lattice, with both faces ended alike, doped with 1 × (1 Si for Hf) in the cell", "what_changes": "the ending", "about": "These values are gathered from the members' own records, and the series may have further members that aren't given here. A pair of members is compared in the methods that have both. The methods disagree on it if two put it in opposite orders, each by more than any stated margin, and it's otherwise too close to tell if one is within that margin. Signs are counted likewise. A percentage is null where the mean size is within the margin. Agreement between methods doesn't show that they're right.", "quantities": [{"quantity": "the segregation energy from the middle to the second layer, in eV for each atom of the first-named dopant", "methods_and_checks": ["Single points, in VASP unless another code is named, on r²SCAN+rVV10 structures that the learned potential PET-MAD searched, at 0 K with static nuclei. One-shot HSE06 is HSE06's energy and levels on r²SCAN+rVV10's orbitals, without self-consistency. Each member is in the lowest form that was found to keep its phase and its dopants' depth, and their sites in those needn't be alike. r²SCAN+rVV10's segregation energies, against 4 estimated from annealed surfaces (Y in ZrO2 and Al2O3, Ca in MgO and Mg in Al2O3): 143% off on average (our mark is 50%), and 3 are too large in size; 4 of 4 have the right sign. This missed our marks. Their trends across dopants, and the solution energies, are unchecked. A search with twice the effort, from another seed, found a lower form, by over 0.05 eV a cell, in 3 of 35 of the dopants' depths that keep their phase. The largest gain was 1.05 eV a cell, or 70% of their mean solution energy."], "members": [{"member": "bare", "note": "Its record lists doubts.", "r²SCAN+rVV10": -0.106, "r²SCAN": -0.159, "PBEsol": -0.12, "LDA": -0.068, "one-shot HSE06": -0.247}, {"member": "2 × (H2O taken up) on each face", "note": "The film leaves its phase with the dopants in the top layer, so no value here counts from that. The undoped film may have such a lower form too, whether or not its own record has found one, so this doesn't show that the dopants cause it.", "r²SCAN+rVV10": -0.427, "r²SCAN": -0.511, "PBEsol": -0.335, "LDA": -0.175, "one-shot HSE06": -0.548}], "agreement": {"margin": 0.03, "all methods": {"on_each_member's_sign": {"agree": 2, "disagree": 0}, "on_each_pair's_order": {"agree": 1, "disagree": 0}}, "r²SCAN against r²SCAN+rVV10": {"on_each_member's_sign": {"agree": 2, "disagree": 0}, "on_each_pair's_order": {"agree": 1, "disagree": 0}, "mean_difference": -0.0685, "mean_absolute_difference_as_percent_of_the_mean_size": 25.7, "mean_absolute_difference_in_changes_between_members_as_percent_of_their_mean_size": 9.7}, "PBEsol against r²SCAN+rVV10": {"on_each_member's_sign": {"agree": 2, "disagree": 0}, "on_each_pair's_order": {"agree": 1, "disagree": 0}, "mean_difference": 0.039, "mean_absolute_difference_as_percent_of_the_mean_size": 19.9, "mean_absolute_difference_in_changes_between_members_as_percent_of_their_mean_size": 33.0}, "LDA against r²SCAN+rVV10": {"on_each_member's_sign": {"agree": 2, "disagree": 0}, "on_each_pair's_order": {"agree": 1, "disagree": 0}, "mean_difference": 0.145, "mean_absolute_difference_as_percent_of_the_mean_size": 54.4, "mean_absolute_difference_in_changes_between_members_as_percent_of_their_mean_size": 66.7}, "one-shot HSE06 against r²SCAN+rVV10": {"on_each_member's_sign": {"agree": 2, "disagree": 0}, "on_each_pair's_order": {"agree": 1, "disagree": 0}, "mean_difference": -0.131, "mean_absolute_difference_as_percent_of_the_mean_size": 49.2, "mean_absolute_difference_in_changes_between_members_as_percent_of_their_mean_size": 6.2}}}, {"quantity": "the solution energy in the middle, against the dopants' and the host's own compounds, in eV for each atom of the first-named dopant", "methods_and_checks": ["Single points, in VASP unless another code is named, on r²SCAN+rVV10 structures that the learned potential PET-MAD searched, at 0 K with static nuclei. One-shot HSE06 is HSE06's energy and levels on r²SCAN+rVV10's orbitals, without self-consistency. Each member is in the lowest form that was found to keep its phase and its dopants' depth, and their sites in those needn't be alike. r²SCAN+rVV10's segregation energies, against 4 estimated from annealed surfaces (Y in ZrO2 and Al2O3, Ca in MgO and Mg in Al2O3): 143% off on average (our mark is 50%), and 3 are too large in size; 4 of 4 have the right sign. This missed our marks. Their trends across dopants, and the solution energies, are unchecked. A search with twice the effort, from another seed, found a lower form, by over 0.05 eV a cell, in 3 of 35 of the dopants' depths that keep their phase. The largest gain was 1.05 eV a cell, or 70% of their mean solution energy."], "members": [{"member": "bare", "note": "Its record lists doubts.", "r²SCAN+rVV10": 0.805, "r²SCAN": 0.906, "PBEsol": 0.744, "LDA": 0.659, "one-shot HSE06": 1.067}, {"member": "2 × (H2O taken up) on each face", "note": "The film leaves its phase with the dopants in the top layer, so no value here counts from that. The undoped film may have such a lower form too, whether or not its own record has found one, so this doesn't show that the dopants cause it.", "r²SCAN+rVV10": 0.844, "r²SCAN": 0.985, "PBEsol": 0.768, "LDA": 0.594, "one-shot HSE06": 1.144}], "agreement": {"margin": 0.03, "all methods": {"on_each_member's_sign": {"agree": 2, "disagree": 0}, "on_each_pair's_order": {"agree": 0, "disagree": 1}}, "r²SCAN against r²SCAN+rVV10": {"on_each_member's_sign": {"agree": 2, "disagree": 0}, "on_each_pair's_order": {"agree": 1, "disagree": 0}, "mean_difference": 0.121, "mean_absolute_difference_as_percent_of_the_mean_size": 14.7, "mean_absolute_difference_in_changes_between_members_as_percent_of_their_mean_size": 102.6}, "PBEsol against r²SCAN+rVV10": {"on_each_member's_sign": {"agree": 2, "disagree": 0}, "on_each_pair's_order": {"agree": 0, "disagree": 0, "too_close_to_tell": 1}, "mean_difference": -0.0685, "mean_absolute_difference_as_percent_of_the_mean_size": 8.3, "mean_absolute_difference_in_changes_between_members_as_percent_of_their_mean_size": 38.5}, "LDA against r²SCAN+rVV10": {"on_each_member's_sign": {"agree": 2, "disagree": 0}, "on_each_pair's_order": {"agree": 0, "disagree": 1}, "mean_difference": -0.198, "mean_absolute_difference_as_percent_of_the_mean_size": 24.0, "mean_absolute_difference_in_changes_between_members_as_percent_of_their_mean_size": 266.7}, "one-shot HSE06 against r²SCAN+rVV10": {"on_each_member's_sign": {"agree": 2, "disagree": 0}, "on_each_pair's_order": {"agree": 1, "disagree": 0}, "mean_difference": 0.281, "mean_absolute_difference_as_percent_of_the_mean_size": 34.1, "mean_absolute_difference_in_changes_between_members_as_percent_of_their_mean_size": 97.4}}}]}